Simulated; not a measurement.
{"property": "charge levels of a point defect", "host": "orthorhombic Si₂N₂O", "formula": "Si2N2O", "space_group": "Cmc2_1", "defect": "P on a site of Si", "symbol": "P_Si", "method": "The defects' values and the gaps are calculated by DFT, and not measured. The main ones are the hybrid HSE06's, with PBE0's and r²SCAN's beside them where those were obtained. The program is the DFT code, a plane-wave PAW code, at 420 eV, with one mean-value k-point in each supercell. In every functional the cell is held at r²SCAN's lattice, and the host's sites and the distances between them are r²SCAN's. At each charge r²SCAN relaxed many starts in the small cell (sites, bonds made or broken, spins and random moves), and the best of those in the main cell. HSE06 then relaxed the best few at the charges that might be stable, with further starts where a carrier might settle on one atom. PBE0, whose gap is wider, relaxed HSE06's lowest states again. Charged cells have Kumagai and Oba's correction (Phys. Rev. B 89, 195205), by our own code, with the static permittivity. Band edges are the perfect crystal's in the same functional, a hybrid's from a coarse mesh plus r²SCAN's change to a fine one, and they aren't shifted to the measured gap. As a check of the size, r²SCAN's lowest structures were relaxed again in the large cell. There is no spin–orbit coupling, dispersion term or vibrational energy. Each run's spin is collinear and fixed. Open shells with no net spin were tried only on dangling bonds in a covalent crystal, or where some moments had turned over by themselves. Holes on separate anions were mostly tried only with parallel spins, so their net spin is undecided.", "known_error": "Against 60 measured levels of pairs, most of them in Si and none a deep one in an oxide, this method's HSE06 missed by 0.09 eV on average and by at most 0.42, so close levels or spins may be in the wrong order, and 14 of the 60 came out metastable or at or beyond a band's edge. Against 18 measured binding energies HSE06 missed by 0.21 eV on average and by at most 0.74, nearly always binding too strongly. Other functionals' values weren't checked against measurements. Levels in wide-gap oxides and nitrides are probably less sure, since they move with the share of exact exchange. The large cell moved about 95% of r²SCAN's levels and bindings by 0.09 eV or less, though it tends to move a layered host's further. Searching 61 defects again, with three times the random moves, found a lower state in HSE06 for 5 of them, by 0.2 to 0.5 eV, and at 7 of 183 stable charges.", "definitions": "Each charge has the lowest sites, shape and spin that were found for it, so a level may join states on unlike sites. Levels are thermodynamic. Stable charges, structures and unlabelled values are HSE06's. A level at or just beyond an edge is of a localised state, and may lie inside the real gap, above all where HSE06's is too narrow. Another functional's values are for the same charges, from its own valence band, and may lie outside its own gap. They're left out where no such state was obtained in it, or its lowest isn't counted. A state isn't counted if a carrier has over 30% of its weight spread on the far half of the atoms, so shallow, hydrogen-like levels are missing, and such a donor or acceptor shows as charged across the gap. Nor is one in which the host breaks down at an extreme charge, by joining its anions with more holes than the parts bring or by further atoms leaving their sites, though most that have a milder charge's shape do count, as do most pairs with v_O at +2. Such states weren't searched in full. A state's energy is its cell's less the perfect cell's, with its electrons exchanged at the valence band's top and no reservoir for its atoms. Its nearest atoms are in Å from its middle. An atom's moment is the spin in its share of the cell, which can be a neighbour's dangling bond's. A small v is a vacancy.", "notes_with_values_in_HSE06_unless_they_name_another_method": ["Some of these results are doubtful; see the notes after them."], "band_gap_eV": {"HSE06": 6.61, "PBE0": 7.36, "r2SCAN": 5.61}, "stable_charges_in_HSE06": [1, -1, -3], "charge_transition_levels": [{"transition": "(+1/-1)", "above_valence_band_eV": {"HSE06": 4.68, "PBE0": 5.07, "r2SCAN": 3.96, "r2SCAN_in_the_large_cell": 3.97}, "below_conduction_band_in_HSE06_eV": 1.92}, {"transition": "(-1/-3)", "above_valence_band_eV": {"HSE06": 6.01, "PBE0": 6.41, "r2SCAN": 5.29, "r2SCAN_in_the_large_cell": 5.27}, "below_conduction_band_in_HSE06_eV": 0.59}], "levels_of_metastable_charges_between": [{"transition": "(+1/0)", "above_valence_band_eV": {"HSE06": 5.4, "r2SCAN": 4.61}, "below_conduction_band_in_HSE06_eV": 1.21}, {"transition": "(0/-1)", "above_valence_band_eV": {"HSE06": 3.97, "r2SCAN": 3.32}, "below_conduction_band_in_HSE06_eV": 2.64}, {"transition": "(-1/-2)", "above_valence_band_eV": {"HSE06": 6.38, "PBE0": 6.76, "r2SCAN": 5.57, "r2SCAN_in_the_large_cell": 5.59}, "below_conduction_band_in_HSE06_eV": 0.23}, {"transition": "(-2/-3)", "above_valence_band_eV": {"HSE06": 5.65, "PBE0": 6.05, "r2SCAN": 5.0, "r2SCAN_in_the_large_cell": 4.95}, "below_conduction_band_in_HSE06_eV": 0.95}], "states": [{"method": "HSE06", "charge": 1, "stable_for_fermi_levels_eV": [0.0, 4.68], "net_spin_μB": 0, "structure": "One P lies on a 4-fold site of Si, with 1 O at 1.55 Å and 3 N at 1.63 to 1.64 Å.", "energy_eV": {"HSE06": -120.182}, "of_which_Kumagai_Oba_correction_eV": 0.273, "nearest_atoms": ["P 0.00 0.00 0.00", "O -1.51 -0.29 0.21", "N 0.36 0.13 -1.59", "N 0.84 -1.21 0.72", "N 0.35 1.43 0.73"]}, {"method": "HSE06", "charge": 0, "stable_for_fermi_levels_eV": null, "net_spin_μB": 1, "structure": "One P lies on a 4-fold site of Si, with 1 O at 1.69 Å and 3 N at 1.70 to 1.81 Å. Its largest moments, in μB, are 0.46 on P, 0.21 on N and 0.17 on O.", "energy_eV": {"HSE06": -114.783}, "of_which_Kumagai_Oba_correction_eV": 0}, {"method": "HSE06", "charge": -1, "stable_for_fermi_levels_eV": [4.68, 6.01], "net_spin_μB": 0, "structure": "One P lies between the sites, with 1 O at 1.60 Å and 2 N at 1.75 to 1.77 Å. A 4-fold site of Si is empty, 1.21 Å from the P.", "energy_eV": {"HSE06": -110.812}, "of_which_Kumagai_Oba_correction_eV": 0.252, "nearest_atoms": ["P 0.28 0.49 -0.21", "O 1.29 -0.48 0.57", "N -1.03 0.84 0.89", "N -0.53 -0.47 -1.46", "N -0.73 -2.07 1.01"], "next_state_found": {"method": "HSE06", "higher_by_eV": {"HSE06": 0.45}, "net_spin_μB": 0, "structure": "One O lies between the sites, with 1 P at 1.66 Å and 1 Si at 1.74 Å. One P lies 0.51 Å from a 4-fold site of Si, with 1 O at 1.66 Å, 3 N at 1.75 to 2.10 Å and 1 Si at 2.38 Å. A 2-fold site of O is empty, 1.19 Å from the O and 1.14 Å from the P. Those two atoms are 1.66 Å apart."}}, {"method": "HSE06", "charge": -2, "stable_for_fermi_levels_eV": null, "net_spin_μB": 1, "structure": "One P lies between the sites, with 1 O at 1.62 Å and 1 N at 1.76 Å. A 4-fold site of Si is empty, 1.64 Å from the P. Its largest moments, in μB, are 0.65 on P.", "energy_eV": {"HSE06": -104.436}, "of_which_Kumagai_Oba_correction_eV": 1.027}, {"method": "HSE06", "charge": -3, "stable_for_fermi_levels_eV": [6.01, 6.61], "net_spin_μB": 0, "structure": "One P lies between the sites, with 1 O at 1.68 Å and 1 N at 1.81 Å. A 4-fold site of Si is empty, 2.07 Å from the P.", "energy_eV": {"HSE06": -98.783}, "of_which_Kumagai_Oba_correction_eV": 2.305, "nearest_atoms": ["P 0.46 0.86 0.34", "O 1.18 -0.65 0.22", "N -1.31 0.49 0.42", "N -0.83 -2.49 0.45", "N -0.69 -0.93 -2.22"], "next_state_found": {"method": "HSE06", "higher_by_eV": {"HSE06": 0.32}, "net_spin_μB": 0, "structure": "One P lies between the sites, with 1 O at 1.69 Å, 1 N at 1.86 Å and 1 Si at 2.17 Å. A 4-fold site of Si is empty, 1.48 Å from the P."}}, {"method": "HSE06", "charge": -4, "stable_for_fermi_levels_eV": null, "net_spin_μB": 1, "structure": "One P lies between the sites, with 1 O at 1.71 Å. A 4-fold site of Si is empty, 2.37 Å from the P. Its largest moments, in μB, are 0.61 on P and 0.18 on N.", "energy_eV": {"HSE06": -91.253}, "of_which_Kumagai_Oba_correction_eV": 3.982}, {"method": "HSE06", "charge": -5, "stable_for_fermi_levels_eV": null, "net_spin_μB": 0, "structure": "One P lies between the sites, with 1 O at 1.72 Å and 1 Si at 2.20 Å. A 4-fold site of Si is empty, 2.26 Å from the P. Of the host's other atoms, these have drawn apart: Si–N from 1.73 to 2.70 Å.", "energy_eV": {"HSE06": -84.535}, "of_which_Kumagai_Oba_correction_eV": 6.034}], "search": {"charges_tried": [-5, -4, -3, -2, -1, 0, 1], "r2SCAN_relaxations_in_the_small_cell": 469, "r2SCAN_relaxations_in_the_main_cell": 56, "HSE06_relaxations": 18}, "host_crystal": {"lattice": "relaxed in r²SCAN", "primitive_cell_Å": ["0.0000 0.0000 4.8561", "4.4422 2.7507 0.0000", "-4.4422 2.7507 0.0000"], "atoms_Å": ["Si -2.8714 3.5795 4.8557", "Si 2.8714 1.9219 2.4276", "Si 2.8714 3.5795 4.8557", "Si -2.8714 1.9219 2.4276", "O 0.0000 1.1598 0.2482", "O 0.0000 4.3416 2.6763", "N -2.5025 3.4336 3.1812", "N 2.5025 2.0679 0.7531", "N 2.5025 3.4336 3.1812", "N -2.5025 2.0679 0.7531"], "static_permittivity_in_r2SCAN_xx_yy_zz": [5.3, 6.1, 6.4], "supercells": {"small": {"atoms": 80, "nearest_image_Å": 10.4}, "main": {"atoms": 160, "nearest_image_Å": 13.5, "matrix": [[-2, 2, 1], [-2, -2, -1], [0, -2, 1]], "k_point": [0.23, 0.27, -0.25]}, "large": {"atoms": 320, "nearest_image_Å": 17.2}}}, "notes_on_the_results": {"notes_with_values_in_HSE06_unless_they_name_another_method": ["P_Si(-3) has more electrons than such parts usually hold, near the conduction band, so some may be the host's own.", "P_Si(-5) has a state in which atoms of the host have left their sites, which isn't counted, whether the host or a guest holds the further electrons. It would lie under the more positive charges for a Fermi level above 6.44 eV."]}, "run_times": ["search of many r²SCAN relaxations, four at a time, in the small cell, 7 runs (80 atoms): 763 to 1,468 s each on 16 vCPUs (AMD EPYC).", "r²SCAN relaxation, in the main cell, 57 runs: 28 to 354 s each on 8 vCPUs (AMD EPYC).", "HSE06 band edges, in the primitive cell (10 atoms): 25 s on 32 vCPUs (AMD EPYC).", "r²SCAN band edges, in the primitive cell, 2 runs (10 atoms): 5 to 22 s each on 32 vCPUs (AMD EPYC).", "HSE06 relaxation, in the main cell, 19 runs: 6 to 20 s each on one H100.", "r²SCAN relaxation, in the large cell, 5 runs: 4 to 8 s each on one H100.", "PBE0 relaxation, in the main cell, 5 runs: 5 to 7 s each on one H100.", "PBE0 band edges, in the primitive cell (10 atoms): 18 s on 32 vCPUs (AMD EPYC)."]}